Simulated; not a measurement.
{"formula": "RhAu5", "space_group": "Cm", "property": "Bader charges", "method": {"name": "r²SCAN, with Bader's analysis of the density", "program": "our DFT code", "known_error": "In our tests on over 100 crystals, our DFT code's and VASP's mean charges of an element differed by 0.01 e in the median, and by about 0.3 e at most, in perchlorates, where our DFT code's match a calculation with all the electrons."}, "notes": ["Sites are numbered by element in the order of the structure's list, and are given only where an element's atoms differ by 0.05 e or more.", "A Bader charge is not an oxidation state: in a salt it's usually smaller, and in an alloy it also counts how the atoms share the space.", "Our own script averages the atoms' charges, and gives any maximum of the density on a bond between two like atoms of a non-metal or metalloid to those atoms.", "Electrons between the atoms, as in an electride, count as an atom's unless the density has a maximum there.", "The values leave out spin–orbit coupling.", "The remaining notes are on the crystal's structure and ground state.", "The magnetic orders were compared without spin–orbit coupling, which is strong on Rh, and can change which is lowest.", "r²SCAN can give a metal moments that are too large, or that the real one lacks, and can choose the wrong order."], "caution": "The crystal's structure or ground state is in some doubt; see the notes after the results.", "values": {"mean_charges_e": {"Rh": 0.16, "Au": -0.03}, "charges_of_unlike_sites_e": {"Au1": 0.01, "Au2": -0.05, "Au3": -0.04, "Au4": -0.05, "Au5": -0.03}, "mean_basin_volumes_Å3": {"Rh": 15.3, "Au": 17.3}}, "structure": {"cell": {"a": 10.943, "b": 2.822, "c": 6.888, "beta": 106.81}, "sites": [["Rh", "2a", 0, 0, 0], ["Au", "2a", 0.0526, 0, 0.6091], ["Au", "2a", 0.3359, 0, 0.6737], ["Au", "2a", 0.3903, 0, 0.2658], ["Au", "2a", 0.6657, 0, 0.3296], ["Au", "2a", 0.7152, 0, 0.9423]], "relaxed_in": "r²SCAN", "starting_structure": "a calculated one from the Alexandria database"}, "ground_state": {"method": "r²SCAN", "program": "our DFT code", "energy_above_hull_meV_per_atom": 89, "magnetic_order": "antiferromagnetic", "kind_of_order_is_decided_in_this_method": false}, "notes_on_the_results": {"notes": ["The remaining notes are on the crystal's structure and ground state.", "The magnetic order is undecided, since the lowest states are too close to rank with confidence."]}, "run_times": {"this_property": ["Our DFT code, r²SCAN single point with Bader charges (24 atoms, 250 k-points, spin-polarised): 6.2 min on 16 vCPUs (AMD EPYC)."]}}